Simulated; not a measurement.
{"title": "A matched pair for the selective deposition of Ru: Ru(EtCp)₂, with BuSH as the inhibitor, on NiSi(010) and on SiOCH", "precursor": "Ru(EtCp)₂ [bis(ethylcyclopentadienyl)ruthenium]", "inhibitor": "BuSH [butanethiol]", "series": ["Selective deposition: Ru(EtCp)₂ [bis(ethylcyclopentadienyl)ruthenium], after BuSH [butanethiol], on two surfaces. The first is each member in turn, and the second is methylated amorphous SiO₂ (a model of SiOCH), with 2.8 Si–CH₃ and 1.4 OH per nm²"], "method": "Plane-wave PAW DFT, on periodic slabs. Learned potentials quenched any glass and proposed the poses and paths, and r²SCAN+rVV10 refined the lowest, so it gives the structures, bond lengths and charges. The other functionals' energies are single points on those structures, with hybrids only where the slab has a gap. A lower pose or path may exist, and only a few sorts of first reaction were searched. On a layer those were up to three sorts at what is left of the surface, and one attack on the inhibitor.", "known_errors": "Such calculations failed our test of whether they predict a measured selectivity. A kinetic rule, which we fixed beforehand, turned their energies into a call of growth on one surface, on the other, or with no selectivity. It was right for 22 of 50 published cases (44%), where always saying “no selectivity” is right for 25. Of the 25 selective cases it got 6 and had 3 backwards, and it called 9 of the other 25 selective. Where all the functionals agreed it was right for 19 of 38. On 24 further cases it got 11, as does that same guess. This tests the slabs, the energies and that rule together, and says nothing of any one energy's accuracy. The simpler comparisons of rates that are given here weren't tested themselves, and neither they nor the methods' agreement should be read as a forecast of whether or where a film grows. Each surface is one small, ideal patch, which is taken to stay as it is. A rate is that of the most reactive site that was found, however scarce, so a face with few such sites can seem as reactive as one with many. Steps, grain boundaries, dirt, later reactions, the precursor's decomposition in the gas and the growth of nuclei are left out, so a ratio of first steps' rates isn't a film's selectivity. This method's transition states missed our check against measurements: r²SCAN+rVV10 put 18 of 19, mostly of small molecules on silicon and metals, lower against the gas than experiments do, and was off by 0.38 eV on average (76% of their mean size, or 3.7 decades in a rate at 250 °C), and rev-vdW-DF2 by 0.30 eV (59%). A second check judged r²SCAN+rVV10's mean errors by pass marks that we fixed beforehand. Its measurements are mostly of small molecules, and its desorptions mostly of weakly bound ones, near 200 K. The 55 free-energy barriers to desorption from metals were 22% off, mostly too high, which passes, but is no better than guessing one value for all (rev-vdW-DF2 was 30% off, mostly too low, and misses). Without Au and Ag r²SCAN+rVV10's error is 32%, which would miss. The 31 on bare oxides and graphite were 18% off, which passes (rev-vdW-DF2 was 29% off, and misses). The 20 prefactors of desorption were 1.5 decades off, mostly too high, which only just passes, but is no better than guessing one value for all. The 16 free-energy barriers to a first reaction on metals were 26% off, mostly too low, which misses (rev-vdW-DF2 was 26% off, mostly too low, and misses). The 14 free-energy barriers to a layer's decomposition on metals were 51% off, mostly too high, which misses, and is no better than guessing one value for all (rev-vdW-DF2 was 50% off, and misses). The worst was four times too high, in a perfect layer that left its fragments no free site, and 3 more layers gave no value. The 10 chances that a precursor reacts at a collision were 4.2 decades off, too high in 8, which misses, and is no better than guessing one value for all (rev-vdW-DF2 was 4.0 decades off, too high in 8, and misses). About half of those references are our estimates from the dose that saturates a face, whereas the calculation is for its best site. The 12 chances that H₂ or CH₄ reacts at a collision with a metal were 1.6 decades off, too high in 12, which passes (rev-vdW-DF2 was 1.0 decades off, too high in 10, and passes). The 43 full layers' densities were 27% off, which misses. On metals the outcome was right for 42 of 43 molecules that react on heating, and 18 of 27 that leave whole, which misses. Another 5 of its slowest cases hadn't ended. No rate was checked for a precursor of Mo, Ru or Hf, on a native oxide, or for any precursor on a layer. The NiSi(010) slab isn't in its lowest form. The values here count from the slab as it was prepared, unless they say otherwise. We didn't test whether a state has taken a lower form. The SiOCH slab may not be in its lowest form. ", "definitions": "Energies are electronic ones, in eV, with no zero-point term. A binding energy, a top and a reaction energy count from the surface and the molecule apart, and are negative where they lie lower. A reaction's top is its highest saddle, or what stands in for one, and its products may lie higher still. Its barrier is that top above the whole molecule's bound state, as it's given. No barrier was searched between that state and the gas or a path's start, so the desorption barrier is taken as the binding's size. A reaction's values are those of the site where its path was followed, and its product may lie lower at another. A table of the fastest reaction's rates takes each method's own fastest at each temperature. But on a layer each reaction's way in from the gas was followed too, and gives the top where it's the harder step. A layer's loss counts from the intact layer, with any co-reactant apart. It's that of one of the better-held molecules, so a weaker one may go sooner, and the last ones later. A method that has no value for it is given r²SCAN+rVV10's in the fates. Those and the uptakes are a freshly dosed layer's, before any co-reactant. A star marks what is bound to the surface, and ·H a molecule or ligand that has taken up a hydrogen.", "rates": {"about": "Rates are by transition-state theory, from each named method's energies on r²SCAN+rVV10's structures, with a value for each temperature. The spread is the range of the methods' logarithms. rev-vdW-DF2 and optB88-vdW are close kin, so their agreement shows little. Gases are ideal, with their translation, rigid rotation, symmetry number and spin. Calculated vibrations are r²SCAN+rVV10's harmonic ones, of the whole molecule and of the surface's light atoms that it engages. A small imaginary one counts as real, and any under 50 cm⁻¹ is raised to that. Estimated vibrations come from a rule of ours, which turns a gas's rigid motions into soft vibrations and is fitted to calculated ones, so their prefactors are only typical ones. On 919 calculated states, most of them outside that fit, it misses the free energy's thermal part by 12% on average (about 13-fold in a rate at 280 °C), and by far more with bulky ligands, so it's shifted to match a like calculated state where there is one. For a bulky precursor that is bonded or reacting on an insulator's layer, that shift instead comes from fits of ours to how tightly its structure is held, made on about 4,000 calculated states. With each face left out in turn, they miss those states' thermal part by 5% on average (about threefold in a rate at 250 °C). They're less sure in the most crowded states, and at a top that is no saddle. On a conductor's layer the same fits are used, and are less sure, since they were made on insulators. They're corrected there by half of their mean miss on the clean face, for that precursor or else for others. Every site is taken to cover 0.2 nm², to match the calculated one, to ignore its neighbours and to trap each molecule that strikes it while it's empty. Desorption follows from that by detailed balance. “At once” marks a constant over kT/h, about 10¹³ s⁻¹, where this theory fails and no spread is given. A reaction's rate is how fast an unreacted site is converted for good, if that were its only reaction. A product can fall back until its by-product leaves, or until a further step uses it up, which is assumed to take a second. Only the time that a site spends unreacted is counted, so a rate can exceed that step's. A layer's group that leaves as a molecule counts as lost only once it's in the gas. An H atom that splits off an arriving molecule on a metal is assumed not to return. The rate includes the wait for a molecule, so it can't exceed the collisions, and methods that all reach that limit may still differ on the barrier. Tunnelling, other conformers and a weakly bound molecule's free gliding are left out, so the spread isn't the whole error. These are single steps on an ideal face, and not rates of growth.", "celsius": [150, 250, 350], "pressures_Pa": {"precursor": 10, "inhibitor": 100}}, "surfaces": {"NiSi(010)": {"is": "bare NiSi(010), in the setting Pnma, whose b is the shortest axis", "note": "This five-layer slab takes a (1×2) distortion of up to 0.5 Å, which is calculated and not a measured one, and an adsorbate can change it.", "work_function_eV": {"r²SCAN+rVV10": 4.78}}, "SiOCH": {"is": "methylated amorphous SiO₂ (a model of SiOCH), with 2.8 Si–CH₃ and 1.4 OH per nm²", "note": "This is one patch of 1.5 nm² of one glass, whose sites differ from each other and from other patches'. It has strained small rings, and hollows about 5 Å deep. Its methyls are all on top, where a real low-k film also has them inside, and often pores.", "slab's_band_edges_from_the_vacuum_eV": {"r²SCAN+rVV10": {"highest_filled": -7.73, "lowest_empty": -1.43}, "HSE06-D3(BJ)": {"highest_filled": -8.57, "lowest_empty": -1.24}}}}, "precursor_on_the_clean_surfaces": {"NiSi(010)": {"doubts": ["Some of these results are doubtful; see the notes after them."], "whole_molecule": {"held_by": "2 bonds between its Ru and the face's Si, 1 bond between its C and the face's Si and 3 bonds between its C and the face's Ni", "shortest_distances_Å": {"its Ru to the face's Si": 2.36, "its C to the face's Si": 1.89, "its C to the face's Ni": 2.11}, "its_most_stretched_bond": "Ru–C, by 97%", "bader_charge_of_the_bound_molecule_e": -1.13, "binding_energy_eV": {"r²SCAN+rVV10": -2.3, "rev-vdW-DF2": -1.96, "optB88-vdW": -1.98, "spread": "0.34 eV (15%)"}, "vibrations": "calculated"}, "fastest_reaction_by_r²SCAN+rVV10_at_250_C": {"equation": "Ru(EtCp)₂ → Ru(EtCp)* + EtCp*", "doubts": ["Some of these results are doubtful; see the notes after them."], "sort": "scission of its Ru–EtCp bond", "lengths_at_its_top_Å": {"Ru–C, parting": 4.73}, "bader_charge_of_the_gas's_atoms_at_its_end_e": -1.01, "reaction_energy_eV": {"r²SCAN+rVV10": -3.24, "rev-vdW-DF2": -2.86, "optB88-vdW": -2.87, "spread": "0.38 eV (12%)"}, "vibrations": "calculated", "log10_prefactor_per_second_at_250_C": 13.4, "notes_on_the_results": {"doubts": ["One of its bonds parts where no saddle was located, so its saddle is that of another stage.", "On its path the molecule comes near its periodic image, so the values include that contact."]}}, "other_reactions": [{"equation": "Ru(EtCp)₂ → C₁₄H₁₇Ru* + H*, by C–H scission", "doubts": ["Some of these results are doubtful; see the notes after them."], "r²SCAN+rVV10": {"reaction_energy_eV": -2.46}, "notes_on_the_results": {"doubts": ["On its path the molecule comes near its periodic image, so the values include that contact.", "Its reaction energy is that of a lower form of the product, to which no way was calculated."]}}], "notes_on_the_results": {"doubts": ["The bound molecule comes within 2.5 Å of its periodic image, so its energy includes that contact.", "The bound molecule has a bond far longer than in the gas (Ru–C, by 97%), so it's only loosely called whole. Its binding, and the barriers that count from it, are those of a molecule that has already opened or partly come apart."]}}, "SiOCH": {"cell": "1.45 nm², 109 atoms before the gas, 1×1 k-points and 540 eV", "whole_molecule": {"held_by": "no bond or hydrogen bond, going by distances", "shortest_distances_Å": {"its C to the face's H": 2.1}, "bader_charge_of_the_bound_molecule_e": 0.03, "binding_energy_eV": {"r²SCAN+rVV10": -0.84, "rev-vdW-DF2": -0.77, "optB88-vdW": -1.1, "HSE06-D3(BJ)": -0.97, "ωB97M-V": -0.9, "spread": "0.33 eV (39%)"}, "vibrations": "calculated", "desorption": {"log10_prefactor_per_second_at_250_C": 17.3, "log10_rate_constant_per_second": {"r²SCAN+rVV10": [8.6, 10.3, 11.4], "rev-vdW-DF2": [9.3, 10.9, 11.9], "optB88-vdW": [5.5, 7.8, 9.3], "HSE06-D3(BJ)": [7.0, 9.0, 10.3], "ωB97M-V": [7.8, 9.6, 10.8], "spread": [3.8, 3.1, 2.6]}}}, "fastest_reaction_by_r²SCAN+rVV10_at_250_C": {"equation": "O–H* + Ru(EtCp)₂ → O–Ru(EtCp)* + EtCpH", "doubts": ["Some of these results are doubtful; see the notes after them."], "sort": "exchange of its EtCp with the face's O–H", "lengths_at_its_top_Å": {"O–H, parting": 1.24, "H–C, forming": 1.35, "Ru–O, forming": 2.17}, "reaction_energy_with_the_by_product_in_the_gas_eV": {"r²SCAN+rVV10": 1.98, "rev-vdW-DF2": 1.89, "optB88-vdW": 1.57, "HSE06-D3(BJ)": 1.96, "ωB97M-V": 2.02, "spread": "0.45 eV (23%)"}, "desorption_barrier_of_the_by_product_eV": {"r²SCAN+rVV10": 1.73, "rev-vdW-DF2": 1.62, "optB88-vdW": 1.71, "HSE06-D3(BJ)": 1.57, "ωB97M-V": 1.57, "spread": "0.16 eV (9%)"}, "vibrations": "calculated", "log10_prefactor_per_second_at_250_C": 12.2, "notes_on_the_results": {"doubts": ["A stretch of its way has no located saddle, and a higher one may lie there."]}}}}, "inhibitor_on_the_clean_surfaces": {"NiSi(010)": {"whole_molecule": {"held_by": "1 bond between its S and the face's Ni", "shortest_distances_Å": {"its S to the face's Ni": 2.25}, "bader_charge_of_the_bound_molecule_e": 0.06, "binding_energy_eV": {"r²SCAN+rVV10": -1.36, "rev-vdW-DF2": -1.17, "optB88-vdW": -1.2, "spread": "0.19 eV (14%)"}, "vibrations": "calculated", "desorption": {"log10_prefactor_per_second_at_250_C": 17.5, "log10_rate_constant_per_second": {"r²SCAN+rVV10": [2.4, 5.3, 7.3], "rev-vdW-DF2": [4.6, 7.1, 8.8], "optB88-vdW": [4.2, 6.8, 8.5], "spread": [2.2, 1.8, 1.5]}}}, "fastest_reaction_by_r²SCAN+rVV10_at_250_C": {"equation": "BuSH → SBu* + H*, by S–H scission", "sort": "scission of its S–H bond", "lengths_at_its_top_Å": {"S–H, parting": 1.48}, "bader_charge_of_the_gas's_atoms_at_its_end_e": -1.35, "reaction_energy_eV": {"r²SCAN+rVV10": -2.49, "rev-vdW-DF2": -2.16, "optB88-vdW": -2.26, "spread": "0.33 eV (13%)"}, "vibrations": "calculated", "log10_prefactor_per_second_at_250_C": 12.7}, "other_reactions": [{"equation": "BuSH → C₄H₉S* + H*, by C–H scission", "doubts": ["Some of these results are doubtful; see the notes after them."], "r²SCAN+rVV10": {"reaction_energy_eV": -2.05}, "notes_on_the_results": {"doubts": ["Its reaction energy is that of a lower form of the product, to which no way was calculated."]}}]}, "SiOCH": {"cell": "1.45 nm², 109 atoms before the gas, 1×1 k-points and 540 eV", "whole_molecule": {"held_by": "1 hydrogen bond between its S and the face's H and 1 hydrogen bond between its H and the face's O", "shortest_distances_Å": {"its S to the face's H": 2.22, "its H to the face's O": 2.27}, "bader_charge_of_the_bound_molecule_e": 0.06, "binding_energy_eV": {"r²SCAN+rVV10": -0.76, "rev-vdW-DF2": -0.75, "optB88-vdW": -0.96, "HSE06-D3(BJ)": -0.87, "ωB97M-V": -0.77, "spread": "0.21 eV (28%)"}, "vibrations": "calculated", "desorption": {"log10_prefactor_per_second_at_250_C": 16.9, "log10_rate_constant_per_second": {"r²SCAN+rVV10": [9.3, 10.8, 11.7], "rev-vdW-DF2": [9.4, 10.8, 11.8], "optB88-vdW": [6.8, 8.8, 10.1], "HSE06-D3(BJ)": [7.9, 9.6, 10.8], "ωB97M-V": [9.1, 10.6, 11.6], "spread": [2.6, 2.0, 1.7]}}}, "fastest_reaction_by_r²SCAN+rVV10_at_250_C": {"equation": "OH* + BuSH → SBu* + H₂O", "sort": "condensation of its S–H with the face's O–H group", "lengths_at_its_top_Å": {"S–H, parting": 1.76, "Si–O, parting": 1.8, "H–O, forming": 1.11, "Si–S, forming": 2.4}, "reaction_energy_with_the_by_product_in_the_gas_eV": {"r²SCAN+rVV10": 0.29, "rev-vdW-DF2": 0.25, "optB88-vdW": 0.14, "HSE06-D3(BJ)": 0.13, "ωB97M-V": 0.24, "spread": "0.16 eV (55%)"}, "desorption_barrier_of_the_by_product_eV": {"r²SCAN+rVV10": 0.32, "rev-vdW-DF2": 0.26, "optB88-vdW": 0.31, "HSE06-D3(BJ)": 0.26, "ωB97M-V": 0.28, "spread": "0.06 eV (19%)"}, "vibrations": "calculated and estimated", "log10_prefactor_per_second_at_250_C": 11.5}, "other_reactions": [{"equation": "BuSH → SBu* + H*, by S–H scission, opening one of the face's Si–O bonds", "r²SCAN+rVV10": {"reaction_energy_eV": -0.4}, "notes_on_the_results": {"doubts": ["At 250 °C its product mostly falls back."]}}]}}, "inhibitor_layers": {"NiSi(010)": {"form": "a layer of C₄H₉S and H from BuSH, held by S–Si bonds (BuSH → C₄H₉S* + H*)", "molecules_in_the_cell": 5, "molecules_per_nm2": 4.4, "height_Å": 7.1, "bonds_to_the_face": {"S–Ni": {"for_each_molecule": 1.6, "mean_Å": 2.27}, "S–Si": {"for_each_molecule": 0.6, "mean_Å": 2.32}}, "share_of_the_face_hidden_from_above": 0.97, "widest_opening_from_above_Å": 0.8, "widest_opening_with_one_missing_Å": 1.0, "energy_of_adding_the_first_eV": {"r²SCAN+rVV10": -2.58, "rev-vdW-DF2": -2.29, "optB88-vdW": -2.4, "spread": "0.29 eV (11%)"}, "loss_by_heat": {"equation": "C₄H₉S* → C₄H₉* + S*", "doubts": ["Some of these results are doubtful; see the notes after them."], "reaction_energy_eV": {"r²SCAN+rVV10": 0.13, "rev-vdW-DF2": 0.08, "optB88-vdW": 0.03, "spread": "0.10 eV (77%)"}, "vibrations": "calculated and estimated", "log10_rate_of_crossing_its_top_per_molecule_per_second": {"r²SCAN+rVV10": [7.8, 8.9, 9.7], "rev-vdW-DF2": [7.8, 8.9, 9.6], "optB88-vdW": [8.6, 9.5, 10.2], "spread": [0.8, 0.6, 0.6]}, "notes_on_the_results": {"doubts": ["By r²SCAN+rVV10 at 250 °C its product mostly falls back, so its rate of crossing is an upper limit on its decomposing by this path.", "Another proposed path, which might be lower, came to nothing in DFT.", "In C₄H₉S* → C₄H₉* + S* nothing was followed to the gas. Its products were reached by no joined path, and may still lie far above their lowest places. So the molecule may decompose nearly as fast as it crosses that top.", "Its reaction energy is that of a lower form of the product, to which no way was calculated.", "The layer is crowded, in that its weakest molecule gains 1.0 eV less than a lone one in r²SCAN+rVV10. Any one molecule's loss can relieve that, so a fast loss may only thin the layer."]}}}, "SiOCH": {"no_layer": "No layer was built, since by r²SCAN+rVV10 the whole molecule leaves within a second even at 100 °C, and no reaction that was found would leave a lasting product within an hour at 1 kPa and up to 400 °C."}}, "precursor_on_a_full_layer": {"NiSi(010)": {"note": "These take the layer as given, though r²SCAN+rVV10 doesn't show it to stay at 150 or 250 or 350 °C.", "whole_molecule": {"held_by": "no bond or hydrogen bond, going by distances", "shortest_distances_Å": {"its H to an inhibitor's H": 2.16}, "height_of_its_Ru_above_the_undisturbed_layer's_highest_heavy_atom_Å": 1.4, "bader_charge_of_the_bound_molecule_e": 0.01, "binding_energy_eV": {"r²SCAN+rVV10": -0.83, "rev-vdW-DF2": -0.7, "optB88-vdW": -1.06, "spread": "0.36 eV (43%)"}, "vibrations": "estimated", "desorption": {"log10_prefactor_per_second_at_250_C": 18.2, "log10_rate_constant_per_second": {"r²SCAN+rVV10": [9.7, 11.4, 12.5], "rev-vdW-DF2": [11.2, 12.6, "at once"], "optB88-vdW": [7.0, 9.1, 10.6], "spread": [4.2, 3.5, null]}}}}}, "precursor_on_a_layer_with_one_molecule_missing": {"NiSi(010)": {"note": "These take the layer as given, though r²SCAN+rVV10 doesn't show it to stay at 150 or 250 or 350 °C.", "not_searched": ["The products of scission of one of its C–H bonds didn't keep their bonds as DFT relaxed them."], "whole_molecule": {"held_by": "no bond or hydrogen bond, going by distances", "shortest_distances_Å": {"its C to an inhibitor's H": 2.72}, "height_of_its_Ru_above_the_undisturbed_layer's_highest_heavy_atom_Å": 3.0, "bader_charge_of_the_bound_molecule_e": 0.01, "binding_energy_eV": {"r²SCAN+rVV10": -0.64, "rev-vdW-DF2": -0.57, "optB88-vdW": -0.85, "spread": "0.28 eV (44%)"}, "vibrations": "estimated", "desorption": {"log10_rate_constant_per_second": {"r²SCAN+rVV10": [12.0, "at once", "at once"], "rev-vdW-DF2": [12.8, "at once", "at once"], "optB88-vdW": [9.4, 11.1, 12.3], "spread": [3.4, null, null]}}}, "notes_on_the_results": {"doubts": ["The search met a form of the layer that lies 0.19 eV below the one that it was given, and its energies count from that."]}}}, "comparison": {"about": "These are calculated steps on ideal slabs, and no forecast of whether or where a film grows, even where the methods agree. A rule that we built on such steps called 22 of 50 published cases of selective deposition rightly (44%), where always saying “no selectivity” gets 25. What follows comes from the same states as the rates above. The precursor's uptake is how often an empty site gains it for at least a second. Where the bound molecule stays that long, every collision is assumed to count, less any that a calculated saddle before that state turns back. Otherwise it's the collisions times the chance of its likeliest reaction that leaves its central atom there. It has a range where a product can fall back or carry that atom off, or where the whole molecule, if it ignored its neighbours, would fill most sites but leaves within a second, as the further step that uses that state up takes a second or no time. Where r²SCAN+rVV10 has a by-product leave within that second, its calculated exit is the further step, and gives no range. By our own criterion the inhibitor stays where a lone molecule takes the layer's form within 100 s at 100 Pa, and then can't return to the gas within a second. A form that loses an H to a metal, or an acidic one to a bare metallic nitride's N or a metal's adsorbed O (whose hop to the metal is assumed), stays instead unless it's over 0.2 eV uphill in free energy, with that H adsorbed or gone as H₂ at 0.1 Pa, and always where we lack the H's energy. The layer is then taken to be complete, unless heat removes one of its molecules, or takes one over the top of a scission on a metal (other than a β hydrogen's), within a second, which may only thin it, and the precursor then has no rate. Nor has it where a form that wouldn't last crosses such a top, or loses one of two fragments other than H, sooner than it returns to the gas. Otherwise, where no form stays the surface is taken to be clean, though a few molecules may still break there, and where only another form does, whose layer wasn't calculated, the precursor has no rate. A layer is full by our own cut-off on what a further molecule gains, and a missing molecule's site is as it was before the inhibitor came. Further bonds, cross-links and reactions of a molecule's leftover ligands are left out, and only a few sorts of loss were searched. A form that has given off a by-product is assumed not to return, though on a hydroxylated oxide it might, by taking a neighbouring OH's proton.", "the_inhibitor's_fate": {"NiSi(010)": {"r²SCAN+rVV10": ["thins or decomposes", "thins or decomposes", "thins or decomposes"], "rev-vdW-DF2": ["thins or decomposes", "thins or decomposes", "thins or decomposes"], "optB88-vdW": ["thins or decomposes", "thins or decomposes", "thins or decomposes"]}, "SiOCH": {"r²SCAN+rVV10": ["reacts too slowly to stay", "reacts too slowly to stay", "reacts too slowly to stay"], "rev-vdW-DF2": ["reacts too slowly to stay", "reacts too slowly to stay", "reacts too slowly to stay"], "optB88-vdW": ["reacts too slowly to stay", "reacts too slowly to stay", "reacts too slowly to stay"], "HSE06-D3(BJ)": ["reacts too slowly to stay", "reacts too slowly to stay", "reacts too slowly to stay"], "ωB97M-V": ["reacts too slowly to stay", "reacts too slowly to stay", "reacts too slowly to stay"]}}, "log10_of_the_precursor's_uptake_on_NiSi(010)_over_that_on_SiOCH": {"without the inhibitor": {"r²SCAN+rVV10": ["18.8 to 22.8", 18.6, 15.6], "rev-vdW-DF2": ["19.1 to 22.0", 17.8, 15.0], "optB88-vdW": ["14.4 to 18.1", 14.7, 12.4], "spread": [4.7, 3.9, 3.2]}}, "at_250_C": {"the inhibitor": "By r²SCAN+rVV10, on NiSi(010) the inhibitor thins or decomposes, and on SiOCH it reacts too slowly to stay. On NiSi(010) heat breaks up a better-held molecule of the layer in very roughly 10^-9 s (C₄H₉S* → C₄H₉* + S*, +0.1 eV), though its fragments may rejoin. What that leaves can differ from the calculated gap.", "without the inhibitor": "By r²SCAN+rVV10, on NiSi(010) the precursor binds by 2.3 eV and stays, and is assumed to be taken up at every collision, which is an upper limit, as any barrier on its way in is left out. On NiSi(010) its bound state already has a bond far longer than in the gas, and so is partly reacted. On SiOCH the precursor is taken up by reacting (O–H* + Ru(EtCp)₂ → O–Ru(EtCp)* + EtCpH), at under 10^-10 s⁻¹. On SiOCH part of that reaction's way has no calculated top, so the rate may be too high. Its calculated uptake is at least tenfold faster on NiSi(010) by all 3 methods."}}, "run_times": {"about": "Measured hours of all the calculations that this pair draws on, most of which other records share. A card is a GPU.", "programs": ["dft", "dft", "PET-MAD-S 1.6.0", "simple-dftd3 1.7"], "r²SCAN+rVV10": {"core_hours": 1744.01, "card_hours": 0.04}, "rev-vdW-DF2": {"core_hours": 100.98}, "optB88-vdW": {"core_hours": 133.88}, "HSE06-D3(BJ)": {"core_hours": 0.17, "card_hours": 0.06}, "ωB97M-V": {"core_hours": 0.43, "card_hours": 0.14}, "searches, and other runs": {"core_hours": 491.65, "card_hours": 0.2}}}